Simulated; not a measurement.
{"series": "Guests on Sb's site in GaSb (F-43m)", "what_changes": "the guest", "about": "These values are gathered from the members' own records, and the series may have further members that aren't given here. A pair of members is compared in the methods that have both. The methods disagree on it if two put it in opposite orders, each by more than any stated margin, and it's otherwise too close to tell if one is within that margin. Signs are counted likewise. A percentage is null where the mean size is within the margin. Agreement between methods doesn't show that they're right.", "quantities": [{"quantity": "the donor level, at which it stops being positive, in eV below the conduction-band bottom", "methods_and_checks": ["Each member is one guest atom in a supercell at one k-point, corrected for the cell's size, and usually by a larger cell in r²SCAN, which in narrow gaps has four. With VASP its structures were searched for in PBEsol and relaxed in r²SCAN, with rVV10 where that is named. The hybrids HSE06 and DD-RSH-CAM, in our DFT code, start mainly from those and from each other's, and r²SCAN's levels are set against HSE06's band edges, so the three aren't independent. Spin–orbit coupling is left out. Where an element has several sites, members may be on different ones. A value that isn't settled is left out, and the members' own records have further doubts. On 104 measured levels r²SCAN was 14% of the gap off on average, which passed our mark. It missed on 3d metals on a site and in Ge. On 105 measured levels HSE06 was 13% of the gap off on average, which passed our mark. It missed on 3d metals on a site, on interstitials and in Ge. On 98 measured levels DD-RSH-CAM was 16% of the gap off on average, which passed our mark. It missed on 3d metals on a site, on interstitials, in Ge, on single acceptors, on interstitial hydrogen and on 3d metals. The tests of the method as it's run here weren't blind: the calculation, and our rules for which values count, were refined after results on those cases had been seen, though nothing was fitted to them. In earlier blind tests against measurement, all three passed our mark on hydrogen and missed it on single donors, and r²SCAN passed it on 3d metals and missed it on single acceptors. A level in the gap is never negative, so the tally of signs says nothing here."], "members": [{"member": "H", "note": "It is (+2/0) in each method.", "r²SCAN+rVV10": 0.81, "HSE06": 0.72, "DD-RSH-CAM": 0.96}, {"member": "B", "note": "None is counted, though there may be one, in each method."}, {"member": "C", "note": "None was found in each method."}, {"member": "N", "note": "None was found in HSE06 and DD-RSH-CAM. None is counted, though there may be one, in r²SCAN+rVV10."}, {"member": "O", "note": "It is (+1/−1) in HSE06 and DD-RSH-CAM. It isn't settled in r²SCAN+rVV10.", "HSE06": 0.55, "DD-RSH-CAM": 0.75}, {"member": "F", "note": "It is (+2/0) in HSE06. None was found in r²SCAN+rVV10 and DD-RSH-CAM.", "HSE06": 0.81}, {"member": "Si", "note": "None was found in each method."}, {"member": "P", "note": "None was found in each method."}, {"member": "S", "note": "It isn't settled in r²SCAN+rVV10. It has no larger supercell.", "HSE06": 0.07}, {"member": "Cl", "note": "It is (+2/0) in HSE06 and DD-RSH-CAM. It isn't settled in r²SCAN+rVV10.", "HSE06": 0.38, "DD-RSH-CAM": 0.62}, {"member": "Ge", "note": "None was found in each method."}, {"member": "As", "note": "None was found in each method."}, {"member": "Se", "note": "A hydrogen-like model gives it in HSE06. It has no larger supercell.", "r²SCAN+rVV10": 0.02, "HSE06": 0.0, "DD-RSH-CAM": 0.09}, {"member": "Sn", "note": "None was found in each method."}, {"member": "Te", "note": "A hydrogen-like model gives it in each method.", "r²SCAN+rVV10": 0.0, "HSE06": 0.0, "DD-RSH-CAM": 0.0}, {"member": "Bi", "note": "None was found in each method."}]}, {"quantity": "the acceptor level, at which it turns negative, in eV above the valence-band top", "methods_and_checks": ["Each member is one guest atom in a supercell at one k-point, corrected for the cell's size, and usually by a larger cell in r²SCAN, which in narrow gaps has four. With VASP its structures were searched for in PBEsol and relaxed in r²SCAN, with rVV10 where that is named. The hybrids HSE06 and DD-RSH-CAM, in our DFT code, start mainly from those and from each other's, and r²SCAN's levels are set against HSE06's band edges, so the three aren't independent. Spin–orbit coupling is left out. Where an element has several sites, members may be on different ones. A value that isn't settled is left out, and the members' own records have further doubts. On 104 measured levels r²SCAN was 14% of the gap off on average, which passed our mark. It missed on 3d metals on a site and in Ge. On 105 measured levels HSE06 was 13% of the gap off on average, which passed our mark. It missed on 3d metals on a site, on interstitials and in Ge. On 98 measured levels DD-RSH-CAM was 16% of the gap off on average, which passed our mark. It missed on 3d metals on a site, on interstitials, in Ge, on single acceptors, on interstitial hydrogen and on 3d metals. The tests of the method as it's run here weren't blind: the calculation, and our rules for which values count, were refined after results on those cases had been seen, though nothing was fitted to them. In earlier blind tests against measurement, all three passed our mark on hydrogen and missed it on single donors, and r²SCAN passed it on 3d metals and missed it on single acceptors. A level in the gap is never negative, so the tally of signs says nothing here."], "members": [{"member": "H", "note": "It is (0/−2) in each method.", "r²SCAN+rVV10": 0.37, "HSE06": 0.38, "DD-RSH-CAM": 0.39}, {"member": "B", "note": "A hydrogen-like model gives it in each method.", "r²SCAN+rVV10": 0.02, "HSE06": 0.02, "DD-RSH-CAM": 0.02}, {"member": "C", "note": "A hydrogen-like model gives it in each method.", "r²SCAN+rVV10": 0.02, "HSE06": 0.02, "DD-RSH-CAM": 0.02}, {"member": "N", "note": "A spread carrier makes it less sure in HSE06 and DD-RSH-CAM. It isn't settled in r²SCAN+rVV10.", "HSE06": 0.71, "DD-RSH-CAM": 0.64}, {"member": "O", "note": "It is (+1/−1) in HSE06 and DD-RSH-CAM. It isn't settled in r²SCAN+rVV10.", "HSE06": 0.33, "DD-RSH-CAM": 0.26}, {"member": "F", "note": "It is (0/−2) in each method.", "r²SCAN+rVV10": 0.43, "HSE06": 0.45, "DD-RSH-CAM": 0.47}, {"member": "Si", "note": "A hydrogen-like model gives it in each method.", "r²SCAN+rVV10": 0.02, "HSE06": 0.02, "DD-RSH-CAM": 0.02}, {"member": "P", "note": "None was found in each method."}, {"member": "S", "note": "None was found in HSE06 and DD-RSH-CAM. None is counted, though there may be one, in r²SCAN+rVV10. It has no larger supercell."}, {"member": "Cl", "note": "It isn't settled in r²SCAN+rVV10.", "HSE06": 0.74, "DD-RSH-CAM": 0.71}, {"member": "Ge", "note": "A hydrogen-like model gives it in each method.", "r²SCAN+rVV10": 0.02, "HSE06": 0.02, "DD-RSH-CAM": 0.02}, {"member": "As", "note": "None was found in each method."}, {"member": "Se", "note": "None is counted, though there may be one, in each method. It has no larger supercell."}, {"member": "Sn", "note": "A hydrogen-like model gives it in r²SCAN+rVV10. A spread carrier makes it less sure in HSE06 and DD-RSH-CAM.", "r²SCAN+rVV10": 0.02, "DD-RSH-CAM": 0.16}, {"member": "Te", "note": "None was found in each method."}, {"member": "I", "note": "It is (0/−2) in DD-RSH-CAM. It isn't settled in r²SCAN+rVV10 and HSE06. At a charge of +1 the larger supercell gave no usable energy for its lowest state.", "DD-RSH-CAM": 0.99}, {"member": "Bi", "note": "None was found in each method."}]}, {"quantity": "formation energy from the elements at 0 K, with the Fermi level in mid-gap, in eV", "methods_and_checks": ["The guest comes from its element at 0 K, and any atom that it replaces returns to its own, so no compound limits their chemical potentials. The Fermi level is in the middle of HSE06's gap, and each method has its own lowest charge there. The elements have r²SCAN's structures and magnetic orders in each method, but for weak moments and moves worth under 0.05 eV, and any change that r²SCAN found in a larger supercell is added in each. Unless it's noted otherwise, the r²SCAN and rev-vdW-DF2 values are VASP's, shifted by our DFT code's difference from it on single points in r²SCAN. The HSE06 value comes from the same code and supercells as its levels, with no dispersion forces. The rev-vdW-DF2 value comes from single points in VASP on r²SCAN's structures and spins, at each charge within 0.5 eV of the lowest in r²SCAN. HSE06's and rev-vdW-DF2's formation energies haven't been checked against measurements."], "members": [{"member": "H", "r²SCAN+rVV10": 2.79, "HSE06": 2.81, "rev-vdW-DF2": 2.02}, {"member": "B", "r²SCAN+rVV10": 1.8, "HSE06": 1.82, "rev-vdW-DF2": 1.24}, {"member": "C", "r²SCAN+rVV10": 2.49, "HSE06": 2.55, "rev-vdW-DF2": 1.92}, {"member": "N", "HSE06": 2.05}, {"member": "O", "HSE06": -0.09}, {"member": "F", "note": "The charge in mid-gap is −2 in r²SCAN+rVV10, 0 in HSE06, −2 in rev-vdW-DF2.", "r²SCAN+rVV10": -1.01, "HSE06": -0.8, "rev-vdW-DF2": -1.59}, {"member": "Si", "r²SCAN+rVV10": 0.52, "HSE06": 0.53}, {"member": "P", "r²SCAN+rVV10": -0.19, "rev-vdW-DF2": -0.38}, {"member": "S", "note": "It has no larger supercell.", "r²SCAN+rVV10": 0.06, "HSE06": 0.09}, {"member": "Cl", "HSE06": 0.98}, {"member": "Ge", "r²SCAN+rVV10": 0.34, "HSE06": 0.35, "rev-vdW-DF2": 0.08}, {"member": "As", "r²SCAN+rVV10": -0.27, "HSE06": -0.28, "rev-vdW-DF2": -0.38}, {"member": "Se", "note": "It has no larger supercell."}, {"member": "Sn", "r²SCAN+rVV10": 0.55, "HSE06": 0.63, "rev-vdW-DF2": 0.39}, {"member": "Te", "r²SCAN+rVV10": 0.08, "HSE06": 0.07, "rev-vdW-DF2": 0.08}, {"member": "Bi", "r²SCAN+rVV10": 0.47, "HSE06": 0.49, "rev-vdW-DF2": 0.44}]}, {"quantity": "its charge with the Fermi level in mid-gap", "methods_and_checks": ["Each member is one guest atom in a supercell at one k-point, corrected for the cell's size, and usually by a larger cell in r²SCAN, which in narrow gaps has four. With VASP its structures were searched for in PBEsol and relaxed in r²SCAN, with rVV10 where that is named. The hybrids HSE06 and DD-RSH-CAM, in our DFT code, start mainly from those and from each other's, and r²SCAN's levels are set against HSE06's band edges, so the three aren't independent. Spin–orbit coupling is left out. Where an element has several sites, members may be on different ones. A value that isn't settled is left out, and the members' own records have further doubts. On 104 measured levels r²SCAN was 14% of the gap off on average, which passed our mark. It missed on 3d metals on a site and in Ge. On 105 measured levels HSE06 was 13% of the gap off on average, which passed our mark. It missed on 3d metals on a site, on interstitials and in Ge. On 98 measured levels DD-RSH-CAM was 16% of the gap off on average, which passed our mark. It missed on 3d metals on a site, on interstitials, in Ge, on single acceptors, on interstitial hydrogen and on 3d metals. The tests of the method as it's run here weren't blind: the calculation, and our rules for which values count, were refined after results on those cases had been seen, though nothing was fitted to them. In earlier blind tests against measurement, all three passed our mark on hydrogen and missed it on single donors, and r²SCAN passed it on 3d metals and missed it on single acceptors. In the tallies, a charge of 0 or two equal charges count as too close to tell."], "members": [{"member": "H", "r²SCAN+rVV10": -2.0, "HSE06": -2.0, "DD-RSH-CAM": -2.0}, {"member": "B", "r²SCAN+rVV10": -2.0, "HSE06": -2.0, "DD-RSH-CAM": -2.0}, {"member": "C", "r²SCAN+rVV10": -1.0, "HSE06": -1.0, "DD-RSH-CAM": -1.0}, {"member": "N", "HSE06": 0.0, "DD-RSH-CAM": 0.0}, {"member": "O", "HSE06": -1.0, "DD-RSH-CAM": -1.0}, {"member": "F", "r²SCAN+rVV10": -2.0, "HSE06": 0.0, "DD-RSH-CAM": -2.0}, {"member": "Si", "r²SCAN+rVV10": -1.0, "HSE06": -1.0, "DD-RSH-CAM": -1.0}, {"member": "P", "r²SCAN+rVV10": 0.0, "HSE06": 0.0, "DD-RSH-CAM": 0.0}, {"member": "S", "note": "It has no larger supercell.", "r²SCAN+rVV10": 1.0, "HSE06": 1.0, "DD-RSH-CAM": 1.0}, {"member": "Cl", "HSE06": 2.0, "DD-RSH-CAM": 0.0}, {"member": "Ge", "r²SCAN+rVV10": -1.0, "HSE06": -1.0, "DD-RSH-CAM": -1.0}, {"member": "As", "r²SCAN+rVV10": 0.0, "HSE06": 0.0, "DD-RSH-CAM": 0.0}, {"member": "Se", "note": "It has no larger supercell.", "r²SCAN+rVV10": 1.0, "HSE06": 1.0, "DD-RSH-CAM": 1.0}, {"member": "Sn", "r²SCAN+rVV10": -1.0, "HSE06": -1.0, "DD-RSH-CAM": -1.0}, {"member": "Te", "r²SCAN+rVV10": 1.0, "HSE06": 1.0, "DD-RSH-CAM": 1.0}, {"member": "Bi", "r²SCAN+rVV10": 0.0, "HSE06": 0.0, "DD-RSH-CAM": 0.0}], "agreement": {"all methods": {"on_each_member's_sign": {"agree": 10, "disagree": 0, "too_close_to_tell": 6}, "on_each_pair's_order": {"agree": 82, "disagree": 8, "too_close_to_tell": 30}}, "DD-RSH-CAM against HSE06": {"on_each_member's_sign": {"agree": 10, "disagree": 0, "too_close_to_tell": 6}, "on_each_pair's_order": {"agree": 82, "disagree": 8, "too_close_to_tell": 30}, "mean_difference": -0.25, "mean_absolute_difference_as_percent_of_the_mean_size": 28.6, "mean_absolute_difference_in_changes_between_members_as_percent_of_their_mean_size": 36.4}, "r²SCAN+rVV10 against HSE06": {"on_each_member's_sign": {"agree": 9, "disagree": 0, "too_close_to_tell": 4}, "on_each_pair's_order": {"agree": 56, "disagree": 4, "too_close_to_tell": 18}, "mean_difference": -0.154, "mean_absolute_difference_as_percent_of_the_mean_size": 18.2, "mean_absolute_difference_in_changes_between_members_as_percent_of_their_mean_size": 25.5}}}, {"quantity": "the distance from the guest to its nearest atom at that charge, in Å", "methods_and_checks": ["It is VASP's, in the first supercell, after a search in PBEsol, and wasn't checked against measurement. Each functional relaxes from the last one's structure, and stops once it's predicted to gain under 8 meV more (16 in r²SCAN, after its first step), so distances may be a few hundredths of an Å off its own minimum, or still the last one's."], "members": [{"member": "H", "r²SCAN+rVV10": 1.66}, {"member": "B", "r²SCAN+rVV10": 2.13}, {"member": "C", "r²SCAN+rVV10": 2.09}, {"member": "F", "r²SCAN+rVV10": 1.92}, {"member": "Si", "r²SCAN+rVV10": 2.43}, {"member": "P", "r²SCAN+rVV10": 2.45}, {"member": "S", "note": "It has no larger supercell.", "r²SCAN+rVV10": 2.51}, {"member": "Ge", "r²SCAN+rVV10": 2.46}, {"member": "As", "r²SCAN+rVV10": 2.52}, {"member": "Se", "note": "It has no larger supercell.", "r²SCAN+rVV10": 2.6}, {"member": "Sn", "r²SCAN+rVV10": 2.58}, {"member": "Te", "r²SCAN+rVV10": 2.73}, {"member": "Bi", "r²SCAN+rVV10": 2.69}]}]}